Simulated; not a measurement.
{"formula": "GeSe2", "space_group": "I-42d", "property": "a dopant's or impurity's charge states, levels and formation energy", "of": {"defect": "Be on Ge's site"}, "series": ["Guests on Ge's site in GeSe2 (I-42d)", "Be on Ge's site in different crystals"], "results": {"r²SCAN+rVV10": {"method": {"name": "r²SCAN+rVV10 supercell at one k-point, searched from several starting structures in PBEsol, corrected for its size, and set against HSE06's band edges, with the energies of the states that are stable or nearly so from a larger supercell of 96 atoms", "program": "VASP 6.6.1 for the supercells and the alignment of the band edges, and our DFT code for the host's permittivities, gap in HSE06 and competing phases, with our own scripts for the search, the relaxations and the size correction", "known_error": "As it's run here, against 16 measured levels of s and p elements on a site (12 in Si or Ge), this method was 0.09 eV off on average, or 7% of the gap (34% at worst), where guessing mid-gap is 31% off. That passed our mark. It gave no value for 2 more. The tests of the method as it's run here weren't blind: the calculation, and our rules for which values count, were refined after results on those cases had been seen, though nothing was fitted to them. Localised holes have come out as much as 0.8 eV too deep, which for Zn in Ga₂O₃ was 108% of the measured depth. Formation energies were checked only for 8 interstitial 3d metals in Si, and were 0.43 eV (16%) from measured ones on average, and mostly too low.", "formation_energies": "They are VASP's, all shifted by under 0.01 eV, which is our DFT code's difference from it on single points at a charge of −2, each with its own elements. That is because VASP's PAW files here are lighter."}, "values": {"host_band_gap_in_HSE06_eV": 2.38, "stable_charges": [0, -1, -2], "further_charges_may_be_stable": true, "transition_levels": [{"charges": "0/-1", "above_valence_band_eV": null, "below_conduction_band_eV": null}, {"charges": "-1/-2", "rests_on": "the carrier's orbital in the distorted cell without it, which avoids self-interaction", "above_valence_band_eV": 1.15, "below_conduction_band_eV": 1.23, "kind": "hole localised at the defect"}], "formation_energy_with_fermi_level_at_valence_band_top_eV": {"0": 1.5, "-1": 2.29, "-2": 3.44}, "formation_energy_with_fermi_level_in_mid_gap_eV": 1.07, "growth_for_these_energies": {"favours_the_defect": "most", "chemical_potentials_from_elements_at_0_K_eV": {"Be": -1.88, "Ge": -0.9}, "in_equilibrium_with": ["elemental Se", "solid BeSe from the Materials Project"]}, "unpaired_electrons": {"0": 0, "-1": 1, "-2": 0}, "capture_of_a_carrier": {"charge_before": -1, "captures": "electron", "zero_phonon_line_eV": 1.23, "relaxation_energy_eV": 0.6, "mean_phonon_energy_meV": 26, "huang_rhys_factor": 23.3, "classical_barrier_to_nonradiative_capture_eV": 0.17, "emission_peak_if_radiative_eV": 0.63, "emission_width_at_300_K_eV": 0.43}}, "bader_charges": {"method": "Bader's partition of r²SCAN+rVV10's density in our DFT code, on VASP's structures and spins, in units of e. They are usually much smaller than formal charges.", "by_the_cell's_charge": {"0": {"guest": 1.63, "atom_that_it_replaces": 1.01, "nearest_neighbours": [{"element": "Se", "count": 4, "mean_charge": -0.65, "in_the_perfect_crystal": -0.5}]}, "−2": {"guest": 1.63, "atom_that_it_replaces": 1.01, "nearest_neighbours": [{"element": "Se", "count": 4, "mean_charge": -0.85, "in_the_perfect_crystal": -0.5}]}}}, "second_code": {"method": "Our DFT code repeated the stable states in r²SCAN+rVV10 as single points on VASP's structures and spins, with its own PAW files and its own energies of the elements. It then searched each for a lower electronic state, with the spin free and the atoms held. The structures, the band edges, any change in a larger supercell and any hydrogen-like estimate are taken from the first calculation, so those aren't checked. For a localised carrier only the closed shell at its structure was repeated, since its energy is taken from that.", "levels_above_valence_band": {"(−1/−2)": {"VASP_eV": 1.15, "dft_eV": 1.14, "difference_as_percent_of_the_gap": -0.5}}, "formation_energy_from_the_elements_in_mid_gap": {"VASP_eV": 0.09, "dft_eV": 0.09}, "search_by_charge": {"0": "It found no state more than 0.05 eV lower.", "−2": "It found no state more than 0.05 eV lower."}}}, "HSE06": {"method": {"name": "HSE06 supercell at one k-point, with the atoms relaxed from where r²SCAN+rVV10 left them after a search in PBEsol, and corrected for its size, with r²SCAN+rVV10's changes of energy in a larger supercell of 96 atoms", "program": "Our DFT code, after the semilocal runs in VASP 6.6.1, with our own scripts for the search, the relaxations and the size correction", "known_error": "As it's run here, against 18 measured levels of s and p elements on a site (13 in Si or Ge), this method was 0.08 eV off on average, or 9% of the gap (36% at worst), and mostly too high, where guessing mid-gap is 32% off. That passed our mark. The tests of the method as it's run here weren't blind: the calculation, and our rules for which values count, were refined after results on those cases had been seen, though nothing was fitted to them. It usually binds a localised hole less deeply than the study in r²SCAN does."}, "values": {"host_band_gap_eV": 2.45, "stable_charges": [0, -2], "further_charges_may_be_stable": true, "transition_levels": [{"charges": "0/-2", "above_valence_band_eV": 1.12, "below_conduction_band_eV": 1.33}]}}, "DD-RSH-CAM": {"method": {"name": "DD-RSH-CAM supercell at one k-point, with the atoms relaxed from where r²SCAN+rVV10 left them after a search in PBEsol, and corrected for its size, with r²SCAN+rVV10's changes of energy in a larger supercell of 96 atoms", "program": "Our DFT code, after the semilocal runs in VASP 6.6.1, with our own scripts for the search, the relaxations and the size correction", "known_error": "As it's run here, against 16 measured levels of s and p elements on a site (13 in Si or Ge), this method was 0.10 eV off on average, or 10% of the gap (42% at worst), and mostly too high, where guessing mid-gap is 31% off. That passed our mark. It gave no value for 2 more. The tests of the method as it's run here weren't blind: the calculation, and our rules for which values count, were refined after results on those cases had been seen, though nothing was fitted to them. Localised holes have come out over 1 eV too deep, which for Li in MgO is over 150% of the measured depth."}, "values": {"host_band_gap_eV": 2.85, "stable_charges": [0, -2], "further_charges_may_be_stable": true, "transition_levels": [{"charges": "0/-2", "above_valence_band_eV": 1.32, "below_conduction_band_eV": 1.53}]}}}, "agreement": "The functionals r²SCAN+rVV10, HSE06 and DD-RSH-CAM agree that this defect can turn negative (an acceptor level), but not on its charges: in r²SCAN+rVV10 it is stable at a charge of 0, −1 and −2; in HSE06 and DD-RSH-CAM at 0 and −2. A level counts here however deep it is, and needn't dope the crystal. Further charges may be stable in each. The one level that can be compared is (0/−2): HSE06 and DD-RSH-CAM put it 46% and 46% of the way up their gaps, and differ by under 1% of the gap. Levels that aren't settled in r²SCAN+rVV10 are left out of this comparison, and may differ more. These results aren't independent: the hybrids start from r²SCAN+rVV10's structures and spins, or from each other's, and try no other charge, and r²SCAN+rVV10 takes HSE06's band edges.", "formation_energy_from_the_elements_in_mid_gap": {"about": "The guest comes from its element at 0 K, and any atom that it replaces returns to its own, so no compound limits their chemical potentials. The Fermi level is in the middle of HSE06's gap, and each method has its own lowest charge there. The elements have r²SCAN's structures and magnetic orders in each method, but for weak moments and moves worth under 0.05 eV, and any change that r²SCAN found in a larger supercell is added in each. Unless it's noted otherwise, the r²SCAN and rev-vdW-DF2 values are VASP's, shifted by our DFT code's difference from it on single points in r²SCAN. The HSE06 value comes from the same code and supercells as its levels, with no dispersion forces. The rev-vdW-DF2 value comes from single points in VASP on r²SCAN's structures and spins, at each charge within 0.5 eV of the lowest in r²SCAN. HSE06's and rev-vdW-DF2's formation energies haven't been checked against measurements.", "r²SCAN+rVV10": {"program": "VASP, shifted towards our DFT code", "charge": -2, "energy_eV": 0.09}, "HSE06": {"program": "our DFT code", "charge": -2, "energy_eV": 0.2, "by_charge_with_fermi_level_at_valence_band_top_eV": {"0": 0.41, "−2": 2.64}}, "rev-vdW-DF2": {"program": "VASP, shifted towards our DFT code", "charge": -2, "energy_eV": 0.19}, "agreement": {"on_the_sign": "too near zero to tell", "spread_eV": 0.11, "spread_as_percent_of_the_mean_size": 69}}, "explaining_quantities": {"about": "These are for the first supercell, and the charges that came out stable, except those whose energy is only an estimate. Each functional relaxes from the last one's structure, and stops once it's predicted to gain under 8 meV more (16 in r²SCAN, after its first step), so distances may be a few hundredths of an Å off its own minimum, or still the last one's. One k-point can split bonds that should be equal, by as much as 6% for a soft centre in a narrow gap, and so a splitting of that size doesn't show a real distortion. A guest's move off its site may be false too. Orbitals are Kohn–Sham ones at the supercell's one k-point, which misses the band edges, and count from that functional's own valence-band top with no correction for the cell's charge, so they aren't transition levels. The nearest atoms needn't all be bonded.", "host_band_edges_on_r²SCAN+rVV10's_structure_with_the_mean_potentials_aligned": {"r²SCAN+rVV10": {"valence_band_top_eV": 0.0, "conduction_band_bottom_eV": 1.8}, "HSE06": {"valence_band_top_eV": -0.28, "conduction_band_bottom_eV": 2.09}}, "host_static_permittivity_in_r²SCAN_principal_values": [9.4, 9.4, 10.5], "r²SCAN+rVV10": {"moments_and_shares": "within VASP's atomic spheres", "nearest_atoms_of_the_replaced_atom_Å": {"Se": [2.37, 2.37, 2.37, 2.37]}, "by_charge": {"0": {"nearest_atoms_Å": {"Se": [2.12, 2.13, 2.29, 2.31]}, "guest_off_its_site_Å": 0.67, "largest_move_of_a_host_atom_Å": 0.87, "the_cell's_moment_μB": 0, "highest_filled_orbital": {"eV": -0.03, "percent_on_the_guest": 0}, "lowest_empty_orbital": {"eV": 1.59, "percent_on_the_guest": 0}}, "-1": {"nearest_atoms_Å": {"Se": [2.18, 2.19, 2.24, 2.26]}, "guest_off_its_site_Å": 0.27, "largest_move_of_a_host_atom_Å": 0.38, "percent_of_the_trapped_carrier_on_the_guest": 1}, "-2": {"nearest_atoms_Å": {"Se": [2.21, 2.21, 2.22, 2.22]}, "guest_off_its_site_Å": 0.0, "largest_move_of_a_host_atom_Å": 0.17, "the_cell's_moment_μB": 0, "highest_filled_orbital": {"eV": 0.23, "percent_on_the_guest": 0}, "lowest_empty_orbital": {"eV": 2.18, "percent_on_the_guest": 0}}}}, "HSE06": {"moments_and_shares": "Hirshfeld's and Voronoi's, in our DFT code", "nearest_atoms_of_the_replaced_atom_Å": {"Se": [2.36, 2.36, 2.36, 2.36]}, "by_charge": {"0": {"nearest_atoms_Å": {"Se": [2.11, 2.12, 2.29, 2.31]}, "guest_off_its_site_Å": 0.67, "largest_move_of_a_host_atom_Å": 0.86, "the_cell's_moment_μB": 0, "highest_filled_orbital": {"eV": -0.05, "percent_on_the_guest": 2}, "lowest_empty_orbital": {"eV": 2.31, "percent_on_the_guest": 1}}, "-2": {"nearest_atoms_Å": {"Se": [2.21, 2.21, 2.22, 2.22]}, "guest_off_its_site_Å": 0.0, "largest_move_of_a_host_atom_Å": 0.15, "the_cell's_moment_μB": 0, "highest_filled_orbital": {"eV": 0.24, "percent_on_the_guest": 2}, "lowest_empty_orbital": {"eV": 2.84, "percent_on_the_guest": 0}}}}, "DD-RSH-CAM": {"moments_and_shares": "Hirshfeld's and Voronoi's, in our DFT code", "nearest_atoms_of_the_replaced_atom_Å": {"Se": [2.36, 2.36, 2.36, 2.36]}, "by_charge": {"0": {"nearest_atoms_Å": {"Se": [2.11, 2.12, 2.29, 2.31]}, "guest_off_its_site_Å": 0.67, "largest_move_of_a_host_atom_Å": 0.86, "the_cell's_moment_μB": 0, "highest_filled_orbital": {"eV": -0.04, "percent_on_the_guest": 2}, "lowest_empty_orbital": {"eV": 2.7, "percent_on_the_guest": 1}}, "-2": {"nearest_atoms_Å": {"Se": [2.21, 2.21, 2.21, 2.22]}, "guest_off_its_site_Å": 0.0, "largest_move_of_a_host_atom_Å": 0.15, "the_cell's_moment_μB": 0, "highest_filled_orbital": {"eV": 0.26, "percent_on_the_guest": 2}, "lowest_empty_orbital": {"eV": 3.27, "percent_on_the_guest": 0}}}}}, "structure": {"host": {"relaxed_in": "r²SCAN+rVV10", "relaxed_by": "our DFT code", "cell": {"a": 5.793, "c": 9.642}, "sites": [["Ge", "4a", 0, 0, 0], ["Se", "8d", 0.2477, 0.25, 0.125]], "starting_structure": "a calculated one from the Materials Project"}, "defect_in_r²SCAN+rVV10": {"supercell_vectors_Å": [[-11.586, 0.0, 0.0], [0.0, -11.586, 0.0], [-5.793, -5.793, 9.642]], "the_16_nearest_atoms_from_the_guest_by_charge_Å": {"0": [["Se", -1.46, 1.38, -0.66], ["Se", 1.41, -1.39, -0.76], ["Se", 0.88, 0.76, 1.97], ["Se", -0.93, -0.84, 1.95], ["Ge", -2.91, -0.03, -1.79], ["Ge", 2.91, 0.02, -1.81], ["Se", -1.53, -1.53, -3.03], ["Se", 1.52, 1.5, -3.06], ["Ge", -0.18, 2.73, 3.08], ["Ge", 0.15, -2.78, 3.07], ["Se", 4.3, 1.44, -0.51], ["Se", -4.31, -1.46, -0.51], ["Se", 1.45, 4.32, -0.51], ["Se", -1.45, -4.37, -0.51], ["Se", -1.46, 4.27, 1.81], ["Se", 1.46, -4.29, 1.81]], "-1": [["Se", -1.39, 1.39, -0.93], ["Se", 1.42, -1.37, -0.94], ["Se", -1.24, -1.13, 1.49], ["Se", 1.22, 1.14, 1.52], ["Ge", -2.84, 0.05, -2.11], ["Ge", 2.86, -0.01, -2.11], ["Ge", 0.01, -2.78, 2.61], ["Ge", -0.01, 2.81, 2.63], ["Se", -1.48, -1.48, -3.35], ["Se", 1.49, 1.5, -3.35], ["Se", 1.53, -1.45, 3.88], ["Se", -1.51, 1.48, 3.91], ["Se", -4.31, -1.41, -0.92], ["Se", -1.43, -4.34, -0.94], ["Se", 4.34, 1.45, -0.93], ["Se", 1.44, 4.35, -0.94]], "-2": [["Se", -1.37, 1.36, -1.09], ["Se", 1.34, 1.38, 1.1], ["Se", -1.36, -1.38, 1.07], ["Se", 1.39, -1.35, -1.09], ["Ge", -0.07, -2.8, 2.32], ["Ge", -2.81, 0.07, -2.34], ["Ge", 2.82, -0.05, -2.33], ["Ge", 0.06, 2.82, 2.34], ["Se", 1.48, -1.45, 3.55], ["Se", -1.45, -1.48, -3.57], ["Se", 1.46, 1.48, -3.57], ["Se", -1.47, 1.46, 3.59], ["Se", -4.35, 1.44, 1.2], ["Se", 1.45, 4.35, -1.19], ["Se", 4.36, -1.44, 1.18], ["Se", -1.44, -4.36, -1.19]]}}}, "notes": {"on all the methods": ["Charges from 0 to −2 were calculated, in a supercell of 48 atoms whose images lie 11.6 Å apart. There, at one mean-value k-point, away from Γ, VASP relaxed 35 defect structures with PBEsol, and then, with r²SCAN+rVV10, the best at each charge that the defect held. A relaxation stops, often at its first step in the second functional, once it is predicted to gain under 4 meV more in the first or 8 meV in the second (16 after its first step), and that gain is counted. One that runs out of steps may have up to 50 meV left. The size correction (after Kumagai and Oba) uses a static permittivity of 9.4 to 10.5 by axis. Of the structures in PBEsol, 20 began from random distortions, at charges of 0, −1 and −2. Where PBEsol left other forms near the best there, the lowest few were relaxed in r²SCAN+rVV10 too. Last, four in PBEsol began from the best structure of a nearby charge. That stage found no clearly lower state that is counted.", "No run was made at a positive charge, since the search stops where PBEsol shows no level of the defect's own for more holes, so such a state isn't ruled out.", "This Be has no valence electron left to give once the defect's charge is −2, so at 0 the further holes are on the host's atoms.", "Only the nearest neighbours are listed, so longer bonds may be left out.", "Every value leaves out spin–orbit coupling, which in r²SCAN+rVV10 narrows the host's gap by 0.06 eV (4%).", "The host was relaxed with its symmetry kept. On a coarser k-mesh that both codes took, VASP's gap with the supercell's PAW files differs from our DFT code's in HSE06 by +0.000 eV (+0.0%), and in DD-RSH-CAM by −0.019 eV (−0.7%).", "DD-RSH-CAM's share of exact exchange comes from the electronic permittivity in r²SCAN, and wasn't made self-consistent. Fitted to the screening in the random-phase approximation on r²SCAN's bands, its inverse range is 1.19 Å⁻¹.", "The search can still miss a lower structure. In 91 settled defects of a random sample, twelve further random starting structures at each charge that they held lowered the least energy at some Fermi level by over 0.1 eV in 11, in r²SCAN's first supercell. The median of those falls was 0.4 eV (17% of the gap), and the largest 1.9 eV. Counting unstable charges too, 27 of 424 states fell by over 0.1 eV. This record's values include no such further random structures.", "To scale any error here, 0.1 eV is 4.2% of this crystal's gap in HSE06. The tests and other runs of ours that the methods' notes cite mostly used earlier builds of the programs."], "on r²SCAN+rVV10": ["Aligned by the mean electrostatic potential, HSE06's valence-band top lies 0.28 eV below r²SCAN+rVV10's, and its conduction-band bottom 0.29 eV above r²SCAN+rVV10's, whose gap is 1.80 eV with the supercell's settings. Unless it is said below, a deep level stays put while those edges move, so its depth changes by that edge's shift.", "With r²SCAN+rVV10, VASP also relaxed the states that are stable or nearly so in a larger supercell, of 96 atoms whose images lie 15.1 Å apart, and corrected them likewise. That changed their energies by −0.11 eV at 0, −0.02 eV at −1, −0.04 eV at −1 with the hole trapped and −0.03 eV at −2. The results include those changes, while the structures and the relaxation that follows a capture are the first cell's. Any other charge takes the change of the nearest one that was repeated without a trapped carrier. Counting from the valence-band top, the first cell alone gave (0/−1) unsettled at 0.73 eV; (−1/−2) at 1.13 eV.", "The level (0/−1) isn't settled, since if the localised hole comes out too deep, it comes out too near the valence band. The crossing (0/−2) doesn't depend on that, and lies 0.97 eV above the valence-band top. At the level (−1/−2) the hole is localised on a pair of Se that were 3.87 Å apart. Its energy is taken from the orbital that it empties, in the distorted cell with that orbital filled, since r²SCAN would spread it out, and moves with the valence-band top from r²SCAN to HSE06.", "At a charge of −2, it has 4 Se at 2.22 Å, where Ge had 4 Se at 2.37 Å. At a charge of 0, it has 4 Se at 2.12 to 2.31 Å, where Ge had 4 Se at 2.37 Å, and lies 0.7 Å off the site, and 2 Se atoms have moved 0.8 to 0.9 Å towards the defect's site, and two Se have formed a bond of 2.41 Å. At a charge of −1 the defect has the localised hole. It is shared by two Se, which close from 3.87 to 3.35 Å and hold 39% of its orbital each.", "At a charge of −1 the defect can capture an electron from the conduction-band bottom, which frees 1.23 eV. The atoms then move, by 5.2 amu^½ Å in mass-weighted distance, and give 0.60 eV to phonons, so the emission peaks at 0.63 eV. Of that relaxation, 0.09 eV is the correction for the cell's size, mostly for the ions' polarisation beyond it. The motion and its forces are only those within the cell. By the forces that set off that motion, the phonons' mean energy is 26 meV, and so the Huang–Rhys factor is 23. That makes the band 0.29 eV wide at half its height in the cold, and 0.43 eV at 300 K. The two states' parabolas cross 0.17 eV up, which is the classical barrier to capture without light. Any error in HSE06's gap passes into these energies. Stiff modes rule the phonons' mean energy, so the Huang–Rhys factor is a lower bound. In our tests of an earlier version of this method in GaN, emission peaks were 0.15 to 0.9 eV too low, or 4 to 26% of its gap.", "These numbers aren't settled, and are only for information. Counted from the valence-band top, the runs put the level (0/−1) at 0.80 eV.", "With the Fermi level less than 0.65 eV below the conduction-band bottom its energy is below zero, so it would form until it had pushed the Fermi level back.", "The charge −1 is stable by only 0.18 eV, which is within this method's error, so it may not be stable at all.", "The chemical potentials rest on energies at 0 K in r²SCAN+rVV10, by our DFT code, of the elements, the host and any competing phases, each relaxed within its symmetry and searched for lower magnetic states in small cells. Those phases were picked from lists of known and predicted crystals by earlier calculations and learned potentials' estimates, so one may have been missed. Unmeasured cells that seem to be only the host with a little of the guest weren't counted."], "on HSE06": ["Our DFT code then relaxed the perfect cell and four of the defect's structures in HSE06, on the same lattice but without dispersion forces. The perfect cell's atoms moved by up to 0.02 Å, which gained 0.05 eV, and the defect's structures were given the same moves beforehand. The valence-band top and the gap of 2.44 eV are HSE06's by our DFT code for the crystal's own cell, whose atoms were relaxed likewise, but on a k-mesh and with its symmetry kept. That widened the gap by 0.07 eV.", "At each structure's end our DFT code searched for a lower electronic state, with the net spin free. The atoms were held in that search, so it can miss a state that is lower only once they have moved. For the states that count it found none more than 0.03 eV lower.", "With r²SCAN+rVV10, VASP also relaxed the states that are stable or nearly so in a larger supercell, of 96 atoms whose images lie 15.1 Å apart, and corrected them likewise. That changed their energies by −0.11 eV at 0, −0.04 eV at −1 and −0.03 eV at −2. HSE06 wasn't run in that cell, and its energies at those charges are given the same changes. Any other charge takes the change of the nearest one that was repeated without a trapped carrier. Where its own hole is spread and not trapped, that state takes the change of the one without it.", "As the Fermi level rises through the gap, the defect's charge goes from 0 to −2. (0/−2) lies 1.12 eV above the valence-band top and 1.33 eV below the conduction-band bottom. It takes more than one electron at once, but there the charge −1 lies 0.07 eV higher, so near that a negative U isn't shown. No positive state was found to be stable in the gap.", "Counting from the valence-band top, the study from r²SCAN+rVV10's energies, in HSE06's gap of 2.38 eV on r²SCAN's structure, has (0/−1) unsettled at 0.80 eV; (−1/−2) at 1.15 eV. That study's energy at a charge of −1 isn't plain r²SCAN's, whose self-interaction tends to spread a carrier. The trapped hole's energy is taken from its orbital, as calculated in the same structure without that carrier.", "At a charge of −2, it has 4 Se at 2.22 Å, where Ge had 4 Se at 2.36 Å. At a charge of 0, it has 4 Se at 2.11 to 2.31 Å, where Ge had 4 Se at 2.36 Å, and lies 0.7 Å off the site, and 2 Se atoms have moved 0.8 to 0.9 Å towards the defect's site, and two Se have formed a bond of 2.39 Å.", "The defect's own relaxation in HSE06 gained 0.02 eV at 0, 0.01 eV at −1 and 0.01 eV at −2. With self-interaction taken out, the study in r²SCAN traps a hole 1.15 eV from the valence-band top, at a charge of −1. Methods can differ by half an eV or more on such a carrier, even on one structure.", "The following capture's numbers are only for information, and aren't settled, since one of its two states isn't counted as stable. At a charge of 0 the defect can capture an electron from the conduction-band bottom, which frees 1.26 eV. The atoms then move, by 8.0 amu^½ Å in mass-weighted distance, and give 1.37 eV to phonons, which is more than that, so it gives off no light. Of that relaxation, 0.07 eV is the correction for the cell's size, mostly for the ions' polarisation beyond it. The motion and its forces are only those within the cell. By the forces that set off that motion, the phonons' mean energy is 20 meV, and so the Huang–Rhys factor is 67. The two states' parabolas cross 0.00 eV up, which is the classical barrier to capture without light. Any error in HSE06's gap passes into these energies. This capture is at the level (0/−1), 1.19 eV above the valence-band top and 1.26 eV below the conduction-band bottom. That isn't among the levels above, since the state at a charge of −1 misses being stable by 0.07 eV where it comes nearest. In that state, with one unpaired electron and 82% of the atoms' spin on two Se, it has 4 Se at 2.17 to 2.25 Å, where Ge had 4 Se at 2.36 Å, and lies 0.3 Å off the site.", "HSE06 often makes so wide a gap too narrow, by a few tenths of an eV or, in the widest, by over 2 eV, so levels may lie further from one edge or both than is given, and one just inside the true gap may be missed."], "on DD-RSH-CAM": ["Our DFT code then relaxed the perfect cell and four of the defect's structures in DD-RSH-CAM, on the same lattice but without dispersion forces. The perfect cell's atoms moved by up to 0.02 Å, which gained 0.07 eV, and the defect's structures were given the same moves beforehand. The valence-band top and the gap of 2.85 eV are DD-RSH-CAM's by our DFT code for the crystal's own cell, whose atoms were relaxed likewise, but on a k-mesh and with its symmetry kept. That widened the gap by 0.09 eV. DD-RSH-CAM's share of exact exchange falls from 100% at short range to 14% at long range, which is the inverse of the crystal's electronic permittivity, and is half way between at 0.4 Å.", "At each structure's end our DFT code searched for a lower electronic state, with the net spin free. The atoms were held in that search, so it can miss a state that is lower only once they have moved. For the states that count it found none more than 0.03 eV lower.", "With r²SCAN+rVV10, VASP also relaxed the states that are stable or nearly so in a larger supercell, of 96 atoms whose images lie 15.1 Å apart, and corrected them likewise. That changed their energies by −0.11 eV at 0, −0.04 eV at −1 and −0.03 eV at −2. DD-RSH-CAM wasn't run in that cell, and its energies at those charges are given the same changes. Any other charge takes the change of the nearest one that was repeated without a trapped carrier. Where its own hole is spread and not trapped, that state takes the change of the one without it.", "As the Fermi level rises through the gap, the defect's charge goes from 0 to −2. (0/−2) lies 1.32 eV above the valence-band top and 1.53 eV below the conduction-band bottom. It takes more than one electron at once, but there the charge −1 lies 0.06 eV higher, so near that a negative U isn't shown. No positive state was found to be stable in the gap.", "Counting from the valence-band top, the study from r²SCAN+rVV10's energies, in HSE06's gap of 2.4 eV, has (0/−1) unsettled at 0.80 eV; (−1/−2) at 1.15 eV. That puts (−1/−2) 1.23 eV below HSE06's conduction-band bottom. That study's energy at a charge of −1 isn't plain r²SCAN's, whose self-interaction tends to spread a carrier. The trapped hole's energy is taken from its orbital, as calculated in the same structure without that carrier.", "At a charge of −2, it has 4 Se at 2.21 Å, where Ge had 4 Se at 2.36 Å. At a charge of 0, it has 4 Se at 2.11 to 2.31 Å, where Ge had 4 Se at 2.36 Å, and lies 0.7 Å off the site, and 2 Se atoms have moved 0.8 to 0.9 Å towards the defect's site, and two Se have formed a bond of 2.38 Å.", "The defect's own relaxation in DD-RSH-CAM gained 0.01 eV at 0, 0.09 eV at −1 and 0.01 eV at −2. With self-interaction taken out, the study in r²SCAN traps a hole 1.15 eV from the valence-band top, at a charge of −1. Methods can differ by half an eV or more on such a carrier, even on one structure.", "The following capture's numbers are only for information, and aren't settled, since one of its two states isn't counted as stable. At a charge of 0 the defect can capture an electron from the conduction-band bottom, which frees 1.46 eV. The atoms then move, by 7.6 amu^½ Å in mass-weighted distance, and give 1.42 eV to phonons, so the emission peaks at 0.05 eV. Of that relaxation, 0.07 eV is the correction for the cell's size, mostly for the ions' polarisation beyond it. The motion and its forces are only those within the cell. By the forces that set off that motion, the phonons' mean energy is 22 meV, and so the Huang–Rhys factor is 65. That makes the band 0.41 eV wide at half its height in the cold, and 0.66 eV at 300 K. The two states' parabolas cross 0.00 eV up, which is the classical barrier to capture without light. Any error in DD-RSH-CAM's gap passes into these energies. This capture is at the level (0/−1), 1.39 eV above the valence-band top and 1.46 eV below the conduction-band bottom. That isn't among the levels above, since the state at a charge of −1 misses being stable by 0.06 eV where it comes nearest. In that state, with one unpaired electron and 83% of the atoms' spin on two Se, it has 4 Se at 2.17 to 2.25 Å, where Ge had 4 Se at 2.36 Å, and lies 0.3 Å off the site."]}, "run_times": ["HSE06 single point, with a search for lower states, in our DFT code, 2 runs (48 atoms): 146 to 239 s each on 8 vCPUs (AMD EPYC).", "HSE06 relaxation, with a search for lower states, in our DFT code, 5 runs (48 atoms): 101 to 920 s each on 8 vCPUs (AMD EPYC, Intel Xeon).", "HSE06 band edges of the host in our DFT code (6 atoms): 10 s on 16 vCPUs (AMD EPYC).", "HSE06 relaxation of the host's own cell in our DFT code (6 atoms): 11 s on 8 vCPUs (AMD EPYC).", "HSE06 band edges of the host in our DFT code (6 atoms): 81 s on 8 vCPUs (Intel Xeon).", "DD-RSH-CAM single point, with a search for lower states, in our DFT code, 2 runs (48 atoms): 196 to 304 s each on 8 vCPUs (AMD EPYC).", "DD-RSH-CAM relaxation, with a search for lower states, in our DFT code, 6 runs (48 atoms): 168 to 949 s each on 8 vCPUs (AMD EPYC, Intel Xeon).", "DD-RSH-CAM band edges of the host in our DFT code (6 atoms): 13 s on 16 vCPUs (AMD EPYC).", "DD-RSH-CAM relaxation of the host's own cell in our DFT code (6 atoms): 17 s on 8 vCPUs (AMD EPYC).", "DD-RSH-CAM band edges of the host in our DFT code (6 atoms): 32 s on 8 vCPUs (Intel Xeon).", "HSE06 single point of a reference in our DFT code, 2 runs (2 atoms): 12 to 16 s each on 8 vCPUs (AMD EPYC).", "r²SCAN+rVV10 single point, with a search for lower states, in our DFT code, 4 runs (48 atoms): 47 to 133 s each on 8 vCPUs (AMD EPYC, Intel Xeon).", "r²SCAN+rVV10 single point of a reference in our DFT code, 2 runs (2 atoms): 3 to 4 s each on 8 vCPUs (AMD EPYC)."]}